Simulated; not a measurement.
{"formula": "La3CuSiSe7", "space_group": "P6_3", "property": "point defect", "of": {"defect": "Al on Si's site"}, "method": {"name": "HSE06 supercell at one k-point, with the atoms held where r²SCAN+rVV10 left them after a search in PBEsol, and corrected for its size", "program": "VASP 6.6.1, with our DFT code for the band gap and the permittivities, and pydefect 0.10.1 for the correction"}, "notes": ["Charges from +1 to −1 were calculated, in a supercell of 48 atoms whose images lie 10.7 Å apart. There, at one mean-value k-point, away from Γ, VASP relaxed ten defect structures with PBEsol, and then, with r²SCAN+rVV10, the best at each charge that the defect held. A relaxation stops, often at its first step in the second functional, once it is predicted to gain under 4 meV more in the first or 8 meV in the second, and that gain is counted. One that runs out of steps may have up to 50 meV left. The size correction (after Kumagai and Oba) uses a static permittivity of 14.6 to 15.7 by axis.", "Only the nearest neighbours are listed, so longer bonds may be left out.", "A shallow level's depth isn't the hybrid's own, since the model takes its mass and permittivity from the study in r²SCAN.", "The remaining notes are on the crystal's structure and ground state.", "r²SCAN+rVV10 puts Cu's and Ag's filled d levels too high, so such a compound's gap is typically 0.6 to 1.1 eV too narrow, and can close."], "caution": "Some of these results are doubtful; see the notes after them.", "structure": {"cell": {"a": 10.713, "c": 6.099}, "sites": [["La", "6c", 0.1281, 0.3565, 0], ["Cu", "2a", 0, 0, 0.4748], ["Si", "2b", "1/3", "2/3", 0.5874], ["Se", "2b", "1/3", "2/3", 0.2191], ["Se", "6c", 0.0899, 0.2516, 0.4855], ["Se", "6c", 0.1079, 0.5837, 0.7292]], "relaxed_in": "r²SCAN+rVV10", "starting_structure": "a calculated one from the Materials Project"}, "values": {"host_band_gap_eV": 2.27, "stable_charges": [0, -1], "transition_levels": [{"charges": "0/-1", "above_valence_band_eV": 0.06, "below_conduction_band_eV": 2.21, "kind": "shallow acceptor"}]}, "ground_state": {"method": "r²SCAN+rVV10", "program": "our DFT code", "energy_above_hull_meV_per_atom": 0, "magnetic_order": "none"}, "notes_on_the_results": {"notes": ["VASP then ran HSE06 on three of the defect's structures and on the perfect cell, with the atoms held. Those are the states that were stable in r²SCAN or might become so, and the hybrid hasn't tested any other charge. The valence-band top is the perfect cell's highest level, moved by r²SCAN's step from its k-point to the true top, and the gap of 2.3 eV is HSE06's by our DFT code.", "As the Fermi level rises through the gap, the defect's charge goes from 0 to −1. (0/−1) is shallow: no deeper state of its hole was found, and a hydrogen-like model with a calculated band mass of 1 free-electron masses binds it by roughly 0.062 eV. No positive state was found to be stable in the gap (though the crossing (+1/−1) lies only 0.04 eV inside the valence band).", "Counting from the valence-band top, the study from r²SCAN+rVV10's energies, in the same gap, has (0/−1) shallow, about 0.062 eV from the valence-band top by a hydrogen-like model.", "At a charge of −1, it has 4 Se at 2.33 to 2.39 Å, where Si had 4 Se at 2.25 to 2.29 Å.", "In HSE06 some of the charge is in a band at a charge of 0, so that state is left out.", "Much of the conduction-band bottom lies on La, whose 4f levels r²SCAN+rVV10 misplaces, so the defect's levels are less sure than usual.", "These further numbers aren't settled. A state at a charge of 0 isn't counted, since some of the charge is in a band. If it is counted, then by HSE06's own states, at +1, 0 and −1, (0/−1) lies 0.18 eV above the valence-band top. The energy of so spread a hole depends on the cell. At its one k-point, the perfect crystal's highest filled level lies 0.11 eV below the valence-band top, and the hole gains up to 0.11 eV by exchange with itself."], "on_the_method": {"known_error": "Only two deep acceptors' levels were checked, which were 0.06 and 0.13 eV deeper than measured."}}, "run_times": {"this_property": ["Our DFT code, r²SCAN single point (24 atoms, 36 k-points): 43 s on 4 vCPUs (AMD EPYC).", "Our DFT code, r²SCAN single point (24 atoms, 96 k-points): 17 s on 16 vCPUs (AMD EPYC).", "Our DFT code, r²SCAN single point with band energies, 2 runs (24 atoms, 36 k-points): 35 s (bands at 37 k-points) and 36 s (bands at 27 k-points) on 16 vCPUs (AMD EPYC).", "Our DFT code, HSE06 single point with band energies (24 atoms, 36 k-points, bands at 3 k-points): 6.8 min on 32 vCPUs (AMD EPYC).", "Our DFT code, r²SCAN single point with band energies (24 atoms, 45 k-points, bands at 4 k-points): 44 s on 4 vCPUs (AMD EPYC).", "Our DFT code, r²SCAN DFPT Γ-point phonons, permittivity and Born charges with their ground state (24 atoms, 45 k-points, further k-points of its own for the field's response): 3.4 min on 16 vCPUs (AMD EPYC).", "pydefect, finite-size charge corrections, 13 runs: 2 to 3 s each on 4 vCPUs (AMD EPYC), summing to 28 s.", "Its runs, timed or not, include those on the perfect crystal, and the semilocal search for the defect's structures."]}}